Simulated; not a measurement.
{"formula": "Rb2Cu2PuTe4", "space_group": "C2/m", "property": "band gap", "method": {"name": "HSE06, without phonons or spin–orbit coupling", "program": "dft", "known_error": "In our tests HSE06 left no gap in two magnets that are measured to have one of about 1 eV or more."}, "notes": ["The calculation keeps the crystal's symmetry, so it could miss a gap that needs orbitals or charges to order, or atoms to pair.", "The remaining notes are on the crystal's structure and ground state.", "A partly filled 5f shell has several states in r²SCAN, and a calculation can end in one that is up to 0.1 eV per atom above the lowest, with another gap and another ranking of the magnetic orders. In our tests, r²SCAN's volumes for metals with moments on plutonium ran from 6% too small to 10% too large.", "The ground state's moments on plutonium are the spins alone, without the orbital moments that spin–orbit coupling brings. The real moments on plutonium, and their order, may be quite different, and in many such metals they vanish.", "DFT can miss strong correlation in the 5f bands of plutonium, so the real states at the Fermi level may be quite different.", "r²SCAN+rVV10 can give a metal moments that are too large, or that the real one lacks, and can choose the wrong order."], "caution": "The crystal's structure or ground state is in some doubt; see the notes after the results.", "structure": {"cell": {"a": 15.992, "b": 4.298, "c": 8.627, "beta": 109.01}, "sites": [["Rb", "4i", 0.1332, 0, 0.5525], ["Cu", "4i", 0.3153, 0, 0.0107], ["Pu", "2a", 0, 0, 0], ["Te", "4i", 0.202, 0, 0.1759], ["Te", "4i", 0.475, 0, 0.2344]], "relaxed_in": "r²SCAN+rVV10", "starting_structure": "a calculated one from the Alexandria database"}, "values": {"band_gap_eV": 0.0}, "ground_state": {"method": "r²SCAN+rVV10", "program": "dft", "energy_above_hull_meV_per_atom": 7, "band_gap_eV": 0.0, "band_gap_with_spin_orbit_eV": 0.0, "magnetic_order": "ferromagnetic", "kind_of_order_is_decided_in_this_method": false}, "notes_on_the_results": {"notes": ["Neither spin has a gap at the Fermi level in HSE06.", "The remaining notes are on the crystal's structure and ground state.", "The magnetic order is undecided, since no other order was obtained on this structure.", "A distortion to a lower symmetry shifts atoms by up to 0.02 Å, which is averaged out in the structure that is given."]}, "run_times": {"this_property": ["HSE06 single point with band energies (9 atoms, 80 k-points, bands at 6 k-points, spin-polarised): 62 min on 16 vCPUs (Intel Xeon).", "PBEsol+U single point, 3 runs (9 atoms, 12 k-points, spin-polarised): 19 s to 1.7 min each on 4 vCPUs (Intel Xeon), summing to 2.6 min.", "PBEsol+U search for the lowest filling of the orbitals (9 atoms, 12 k-points, spin-polarised, light settings): 4.4 min on 4 vCPUs (Intel Xeon).", "HSE06 single point with band energies, with its SCF unconverged, 6 runs (9 atoms, 80 k-points, bands at 6 k-points, spin-polarised): 3.2 to 8.2 min each on 32 vCPUs (Intel Xeon), summing to 33 min.", "Together these used 35 vCPU-hours."]}}